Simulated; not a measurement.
{"formula": "ZnSb2O6", "space_group": "P4_2/mnm", "property": "self-trapping of a carrier as a small polaron", "of": {"carrier": "electron"}, "method": {"name": "r²SCAN supercell at one k-point, searched from several distortions in PBEsol, with the carrier's self-interaction avoided by taking its energy from an orbital of the distorted, neutral cell and its forces from a run with a twentieth of it", "program": "VASP 6.6.1, with our DFT code for the permittivities", "known_error": "In 34 cases in oxides and halides, of which only three were free holes, it agreed with measurement on whether a carrier traps itself."}, "notes": ["A starting distortion around a single atom was calculated for Sb, and for no other element.", "The values leave out spin–orbit coupling.", "The remaining notes are on the crystal's structure and ground state.", "The gap of an oxide of Zn, Cd, In or tetravalent Sn in r²SCAN is often half the real one."], "structure": {"cell": {"a": 4.682, "c": 9.294}, "sites": [["Zn", "2a", 0, 0, 0], ["Sb", "4e", 0, 0, 0.3322], ["O", "4f", 0.3111, 0.3111, 0], ["O", "8j", 0.3007, 0.3007, 0.3267]], "relaxed_in": "r²SCAN", "starting_structure": "a measured one from the Crystallography Open Database"}, "values": {"trapping_energy_eV": 0.0}, "ground_state": {"method": "r²SCAN", "program": "our DFT code", "energy_above_hull_meV_per_atom": 0, "magnetic_order": "none"}, "notes_on_the_results": {"notes": ["The supercell has 90 atoms, and its images lie 10.4 Å apart. In that cell, at one mean-value k-point, away from Γ, VASP relaxed two starting distortions with PBEsol, in which none bound the electron, and then the likeliest of them with r²SCAN. In r²SCAN, at that k-point, the undistorted cell's lowest empty orbital is 53% on O, 40% on Sb and 7% on Zn, counting only what lies within spheres about the atoms, which would miss much of it if it is s-like.", "No self-trapped electron was found. From the likeliest starting structure it spread too far to count as localised in both functionals, even when the forces that it exerts on the atoms were artificially increased. So the trapping energy is given as 0. A large polaron, wider than the cell, isn't ruled out."]}, "run_times": {"this_property": ["Our DFT code, r²SCAN single point (18 atoms, 75 k-points): 7 s on 4 vCPUs (Intel Xeon 6975P-C).", "Our DFT code, r²SCAN DFPT Γ-point phonons, permittivity and Born charges with their ground state (18 atoms, 64 k-points, further k-points of its own for the field's response): 2.4 min on 4 vCPUs (AMD EPYC).", "pydefect, finite-size charge corrections: 2 s on 4 vCPUs (AMD EPYC)."]}}